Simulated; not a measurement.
{"formula": "C8H6CuN8", "space_group": "C2/c", "property": "orbital make-up of the electronic states", "method": {"name": "r²SCAN+rVV10, with Löwdin's projections of the states", "program": "our DFT code", "known_error": "In our tests on 61 crystals, our DFT code and VASP agreed within 0.05 eV on a centre and 1 point on a share nine times in ten, but another choice of orbitals often changes a share by 10 to 60% of itself, and typically moves a centre by 0.1 eV, or by 0.3 for an early metal's d and 0.7 for a metal's p."}, "notes": ["Our DFT code projects the states on free atoms' orbitals, made orthogonal by Löwdin's method, and our own script averages over energy, so counts and shares are approximate.", "A shell's centre is the mean energy of the middle 80% of its filled states, over all its element's atoms, and its marks are the means around their 10% and 90% points. Its count includes its share of the bonds, so a formally empty shell has one too.", "Energies are from the valence-band top, and states are counted down to −12 eV. A shell may have gaps between its marks, so its centre is a mean and needn't be a level. Weight in a distant band can pull a mark far out, and the centre too.", "The shares of the highest filled and the lowest empty state are means over any states that are degenerate with them. Those within 0.3 eV can differ, since a flatter band nearby can outweigh that state.", "The rest of the states lies in shells that aren't named, such as most elements' outer s, or in no orbital, as between the atoms. Most metals' empty p shells aren't projected on, so their neighbours' counts and shares take in part of that weight.", "The remaining notes are on the crystal's structure and ground state.", "Without a U, the gap in r²SCAN+rVV10 of a compound with moments on an open d shell can be several times too narrow.", "r²SCAN+rVV10 can choose the wrong magnetic order, or give one to a crystal that really has none."], "caution": "Some of these results are doubtful; see the notes after them.", "values": {"filled_shells": {"Cu 3d": {"electrons_per_atom": 9.2, "centre_eV": -2.12, "lower_mark_eV": -4.9, "upper_mark_eV": -0.5}, "C 2p": {"electrons_per_atom": 2.5, "centre_eV": -5.55, "lower_mark_eV": -10.1, "upper_mark_eV": -1.8}, "N 2p": {"electrons_per_atom": 3.8, "centre_eV": -4.39, "lower_mark_eV": -7.3, "upper_mark_eV": -1.5}, "H 1s": {"electrons_per_atom": 0.4, "centre_eV": -7.14, "lower_mark_eV": -7.4, "upper_mark_eV": -5.3}}, "shares_within_0.3_eV_of_the_valence_band_top_percent": {"N 2p": 47, "C 2p": 29, "Cu 3d": 19, "the rest": 4}, "shares_within_0.3_eV_of_the_conduction_band_bottom_percent": {"Cu 3d": 60, "N 2p": 24, "C 2p": 1, "H 1s": 1, "the rest": 13}, "shares_of_the_highest_filled_state_percent": {"N 2p": 52, "C 2p": 26, "Cu 3d": 16, "the rest": 6}, "shares_of_the_lowest_empty_state_percent": {"Cu 3d": 61, "N 2p": 24, "C 2p": 1, "H 1s": 1, "the rest": 13}, "other_spins_edge_below_the_valence_band_top_eV": 0.04, "other_spins_edge_above_the_conduction_band_bottom_eV": 1.95, "top_and_bottom_have_opposite_spins": true}, "structure": {"cell": {"a": 12.884, "b": 7.354, "c": 11.743, "beta": 86.58}, "sites": [["Cu", "4a", 0, 0, 0], ["C", "8f", 0.138, 0.2672, 0.3524], ["C", "8f", 0.1615, 0.4603, 0.1876], ["C", "8f", 0.1959, 0.3984, 0.2916], ["C", "8f", 0.2127, 0.0357, 0.6645], ["N", "8f", 0.0534, 0.2255, 0.9191], ["N", "8f", 0.091, 0.1543, 0.401], ["N", "8f", 0.131, 0.5101, 0.1017], ["N", "8f", 0.1363, -0.018, 0.6289], ["H", "8f", 0.0071, 0.3116, 0.5936], ["H", "8f", 0.1035, 0.2936, -0.0322], ["H", "8f", 0.0903, 0.195, 0.8426]], "relaxed_in": "r²SCAN+rVV10", "starting_structure": "a calculated one from the Materials Cloud three-dimensional crystals database, as copied in the data set Massive Atomic Diversity"}, "ground_state": {"method": "r²SCAN+rVV10", "program": "our DFT code", "energy_above_hull_meV_per_atom": 328, "magnetic_order": "ferromagnetic", "kind_of_order_is_decided_in_this_method": false}, "notes_on_the_results": {"notes": ["What a shell has below the lowest energy that is counted, as in the 2s bands of N, O and F, is left out, so its count can be short. That limit may run through a band here, so the marks and centres of C 2p may depend on it.", "The remaining notes are on the crystal's structure and ground state.", "The crystal's relaxation moved far from the starting structure.", "The magnetic order is undecided, since the lowest states are too close to rank with confidence."]}, "run_times": {"this_property": ["Our DFT code, r²SCAN+rVV10 single point with density of states (46 atoms, 48 k-points, 405-point k-mesh for the density of states, spin-polarised): 2.5 min on 16 vCPUs (AMD EPYC)."]}}